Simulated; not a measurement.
{"formula": "V2O5", "space_group": "Pmmn", "property": "the band gap in LAK, TASK, mTASK or HLE17, semilocal stand-ins for a hybrid", "method": {"name": "a meta-GGA made for gaps, starting from the crystal as relaxed in r²SCAN+rVV10", "program": "VASP 6.6.1", "settings": {"functional": "HLE17"}, "run_in": "HLE17", "in_general": "Each meta-GGA is self-consistent on the ground state's structure and magnetic order, without spin–orbit coupling. In our tests against measured gaps, mean errors for s–p semiconductors and wide-gap insulators were: TASK +0.1 and −0.5 eV, mTASK +0.4 and +0.5, LAK −0.2 and −2.4, HLE17 −0.3 and −1.7, and r²SCAN −0.6 and −2.5. All were low for oxides with empty d shells, and TASK averaged −0.7 in oxides and fluorides. VASP gives the levels, and our own scripts find the band edges. Any check in GPAW calls Libxc through a wrapper of our own for LAK and HLE17, and makes some of its PAW files afresh.", "caveats": ["HLE17's authors scaled its exchange and correlation empirically, partly to match semiconductors' measured band gaps, and this crystal may have been among those used."]}, "structure": {"origin_choice": 2, "cell": {"a": 3.535, "b": 11.564, "c": 4.222}, "sites": [["V", "4e", 0.25, 0.1018, 0.1118], ["O", "2a", 0.25, 0.25, 1.0064], ["O", "4e", 0.25, 0.1032, 0.4852], ["O", "4e", 0.25, 0.5687, 0.9962]], "relaxed_in": "r²SCAN+rVV10", "starting_structure": "a measured one from the Crystallography Open Database"}, "values": {"band_gap_in_HLE17_in_eV": 1.81, "excess_of_the_least_direct_gap_over_the_band_gap_in_HLE17_in_eV": 0.33}, "notes_on_the_results": {"notes": ["Band gap in HLE17, by VASP, on the structure that r²SCAN+rVV10 gave: 1.81 eV, indirect, from a point near k = (0.45, 0, 0.5) to Γ. The least direct gap is 2.13 eV, at the zone-boundary point k = (0, 0, 0.5). Here k is in the reciprocal axes of the conventional cell.", "Band gap in r²SCAN+rVV10 itself, by our DFT code in the ground state: 2.05 eV, indirect, from a point near k = (0.47, 0, 0.5) to Γ."]}, "run_times": {"this_calculation": ["VASP, HLE17 ground state and band-edge search (14 atoms, 48 k-points): 10 min on 16 vCPUs (AMD EPYC)."]}}